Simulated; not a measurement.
{"formula": "Ca4NBr5", "space_group": "C2/m", "property": "spin–orbit splittings at the band edges", "method": {"name": "r²SCAN with spin–orbit coupling", "program": "dft", "known_error": "In our tests on 11 semiconductors with no atom heavier than tellurium, r²SCAN's split-off energies were typically 5% under the measured ones (in Carrier and Wei, arXiv:cond-mat/0403409), while its gaps are usually too narrow, and its spin splittings have had only one test against measurement (Sakano et al., arXiv:1205.3005)."}, "notes": ["The bands, and so the gap, were made self-consistent with spin–orbit coupling, with no atom moved.", "The crystal has an inversion, which with time reversal keeps every level twofold, so no band's spins are split.", "Coordinates of k are in the reciprocal axes of the conventional cell.", "The remaining notes are on the crystal's structure and ground state.", "The gap of a halide in r²SCAN+rVV10 is typically 25 to 35% too narrow, by our tests."], "structure": {"cell": {"a": 17.414, "b": 3.935, "c": 7.899, "beta": 103.95}, "sites": [["Ca", "4i", 0.1446, 0, 0.0797], ["Ca", "4i", 0.5005, 0, 0.2141], ["N", "2a", 0, 0, 0], ["Br", "2c", 0, 0, 0.5], ["Br", "4i", 0.3299, 0, 0.1686], ["Br", "4i", 0.3321, 0, 0.6571]], "relaxed_in": "r²SCAN+rVV10", "starting_structure": "a calculated one from the Alexandria database"}, "values": {"r²SCAN_gap_without_the_coupling_eV": 3.06, "r²SCAN_gap_with_the_coupling_eV": 3.05, "valence_top_at": "Γ", "conduction_bottom_at": "zone-boundary point k = (0.5, 0.5, 0)", "valence_spin_splitting_meV": 0, "valence_spin_splitting_coefficient_α_eV_Å": 0, "conduction_spin_splitting_meV": 0, "conduction_spin_splitting_coefficient_α_eV_Å": 0}, "ground_state": {"method": "r²SCAN+rVV10", "program": "dft", "energy_above_hull_meV_per_atom": 37, "magnetic_order": "none"}, "notes_on_the_results": {"notes": ["Without the coupling, the valence edge at Γ has three levels within 233 meV. With it, the second pair of levels there lies 68 meV lower than the first, and the third 235 meV lower. The closest fit to one threefold level has a split-off energy of 35 meV. That doesn't count as a value, since unrelated levels can fit so small an energy by chance.", "Without the coupling, the conduction edge isn't a threefold level that lies clear of the other bands, so it gets no split-off energy."]}, "run_times": {"this_property": ["r²SCAN single point, 2 runs (10 atoms): 8 s (36 k-points) and 24 s (160 k-points) on 4 vCPUs (Intel Xeon).", "r²SCAN single point with band energies (10 atoms, 36 k-points, bands at 88 k-points): 4 s on 16 vCPUs (Intel Xeon).", "r²SCAN single point with band energies (10 atoms, 36 k-points, bands at 12 k-points): 15 s on 4 vCPUs (Intel Xeon).", "r²SCAN+SOC single point with band energies (10 atoms, 36 k-points, with a search for the band edges over many further k-points): 13 s on 16 vCPUs (Intel Xeon).", "Together these used 7.7 vCPU-minutes."]}}